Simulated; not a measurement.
{"formula": "BaAu2SnSeS3", "space_group": "P1", "property": "electric field gradients and quadrupole couplings", "method": {"name": "r²SCAN+rVV10", "program": "dft", "known_error": "These runs use's own PAW data, which differ from the ground state's."}, "notes": ["The gradients are for atoms at rest. Vzz is the tensor's principal value of largest size. A coupling is the size of eQVzz/h, for the isotope's tabulated quadrupole moment Q (Stone, IAEA, INDC(NDS)-0833, 2021). A site's number counts its element's sites in the structure's order.", "Spin–orbit coupling is left out, which can move the gradients at and beside Au and Sn. In our tests it moved some heavy elements' by next to nothing, and Bi's in Bi₂Se₃ by over half."], "caution": "Some of these results are doubtful; see the notes after them.", "structure": {"cell": {"a": 6.552, "b": 6.53, "c": 6.57, "alpha": 119.42, "beta": 102.71, "gamma": 105.9}, "sites": [["Ba", "1a", 0, 0, 0], ["Au", "1a", 0.3228, 0.504, 0.8239], ["Au", "1a", 0.6934, 0.4989, 0.1655], ["Sn", "1a", 0.5023, 0.0072, 0.497], ["Se", "1a", 0.5038, 0.6004, 0.4594], ["S", "1a", 0.1531, 0.0456, 0.5383], ["S", "1a", 0.496, 0.9617, 0.1053], ["S", "1a", 0.8568, 0.3851, 0.8709]], "relaxed_in": "r²SCAN+rVV10", "starting_structure": "a calculated one from the Open Quantum Materials Database"}, "values": {"sites": {"Ba": {"Vzz_1e21_V_per_m2": -6.19, "asymmetry": 0.75, "isotope": "137Ba", "quadrupole_coupling_size_MHz": 35.3, "highest_NQR_line_MHz": 19.2}, "Au1": {"Vzz_1e21_V_per_m2": -45.5, "asymmetry": 0.04, "Vzz_axis": "towards a neighbouring S", "isotope": "197Au", "quadrupole_coupling_size_MHz": 601, "highest_NQR_line_MHz": 301}, "Au2": {"Vzz_1e21_V_per_m2": -44.8, "asymmetry": 0.05, "Vzz_axis": "along its bonds to S and Se", "isotope": "197Au", "quadrupole_coupling_size_MHz": 593, "highest_NQR_line_MHz": 297}, "Sn": {"Vzz_1e21_V_per_m2": -1.7, "asymmetry": 0.94}, "Se": {"Vzz_1e21_V_per_m2": -27.5, "asymmetry": 0.76}, "S1": {"Vzz_1e21_V_per_m2": -11.9, "asymmetry": 0.8, "isotope": "33S", "quadrupole_coupling_size_MHz": 19.9, "highest_NQR_line_MHz": 11.0}, "S2": {"Vzz_1e21_V_per_m2": -11.8, "asymmetry": 0.82, "isotope": "33S", "quadrupole_coupling_size_MHz": 19.8, "highest_NQR_line_MHz": 11.0}, "S3": {"Vzz_1e21_V_per_m2": -12.1, "asymmetry": 0.74, "isotope": "33S", "quadrupole_coupling_size_MHz": 20.4, "highest_NQR_line_MHz": 11.1}}}, "ground_state": {"method": "r²SCAN+rVV10", "program": "dft", "energy_above_hull_meV_per_atom": 32, "magnetic_order": "none"}, "notes_on_the_results": {"notes": ["By Löwdin's projections in the DFT code, Au1's d orbitals hold 9.69 electrons, and dxy + dx²−y² − (dxz + dyz)/2 − dz² is +0.21, with z along the axis of Vzz; Au2's d orbitals hold 9.70 electrons, and dxy + dx²−y² − (dxz + dyz)/2 − dz² is +0.20, with z along the axis of Vzz. These counts move charge from anions to cations, so they compare only between sites with like neighbours, and to about 0.03 electron. A positive imbalance makes Vzz more positive, but uneven p orbitals, which aren't counted, often outweigh it.", "The gradient at Au1 and Au2 is less sure than the known error says. Those of linear gold(I) were 11 to 38% too small, and those of square-planar gold(III) up to 1.9 mm/s off, most of all where the measured one is near zero.", "Where the asymmetry is near 1, Vzz's sign and axis say little.", "The remaining notes are on the crystal's structure and ground state.", "At its size, the gap in r²SCAN+rVV10 is typically 20 to 40% too narrow, by our tests, and can be under half the real one."]}, "run_times": {"this_property": ["r²SCAN+rVV10 single point with electric field gradients (8 atoms, 6×6×6 k-mesh): 1.8 min on 4 vCPUs (Intel Xeon).", "r²SCAN+rVV10 single point (8 atoms, 6×6×6 k-mesh): 20 s on 16 vCPUs (AMD EPYC).", "Together these used 13 vCPU-minutes."]}}